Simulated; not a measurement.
{"formula": "Ba2ZnSi", "space_group": "Amm2", "property": "Bader charges", "method": {"name": "r²SCAN, with Bader's analysis of the density", "program": "our DFT code", "known_error": "In our tests on over 100 crystals, our DFT code's and VASP's mean charges of an element differed by 0.01 e in the median, and by about 0.3 e at most, in perchlorates, where our DFT code's match a calculation with all the electrons."}, "notes": ["Sites are numbered by element in the order of the structure's list, and are given only where an element's atoms differ by 0.05 e or more.", "A Bader charge is not an oxidation state: in a salt it's usually smaller, and in an alloy it also counts how the atoms share the space.", "Our own script averages the atoms' charges, and gives any maximum of the density on a bond between two like atoms of a non-metal or metalloid to those atoms.", "Electrons between the atoms, as in an electride, count as an atom's unless the density has a maximum there."], "structure": {"cell": {"a": 4.43, "b": 4.851, "c": 12.608}, "sites": [["Ba", "2a", 0, 0, 0], ["Ba", "2b", 0.5, 0, 0.2815], ["Zn", "2a", 0, 0, 0.6872], ["Si", "2b", 0.5, 0, 0.5827]], "relaxed_in": "r²SCAN", "starting_structure": "a calculated one from the Alexandria database"}, "values": {"mean_charges_e": {"Ba": 1.1, "Zn": -0.72, "Si": -1.48}, "charges_of_unlike_sites_e": {"Ba1": 1.13, "Ba2": 1.07}, "mean_basin_volumes_Å3": {"Ba": 33.4, "Zn": 31.0, "Si": 37.7}}, "ground_state": {"method": "r²SCAN", "program": "our DFT code", "energy_above_hull_meV_per_atom": 59, "magnetic_order": "none"}, "run_times": {"this_property": ["Our DFT code, r²SCAN single point with Bader charges (4 atoms, 1,600 k-points): 37 s on 4 vCPUs (AMD EPYC)."]}}